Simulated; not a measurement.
{"formula": "AuP2O6", "space_group": "C2/c", "property": "electronic permittivity and Born charges", "method": {"name": "HSE06 perturbation theory, with the ions held, on the structure from r²SCAN, in its magnetic order", "program": "dft", "known_error": "In our tests of HSE06 on 15 magnetic insulators, beside four in which it gave no value or didn't finish, the electronic permittivity was typically 6% from the measured one, and no crystal's mean error was much over 10%, except in two compounds of Eu, whose values were 20 and 51% too high, but no tested crystal had a moment on a 4d or 5d metal."}, "notes": ["The indices and the reflectance, at normal incidence, hold well below the gap and above the vibrations, and the polarisability is by Clausius and Mossotti's relation. A single permittivity is a mean over directions, and the single index and the reflectance follow from the mean electronic permittivity. The principal indices are listed lowest first, and the birefringence is their spread.", "Tensors have x along a and y in the plane of a and b, and a Born tensor is that of the atom at its site's listed position, with a row for each direction of the field. An element's sites are numbered in the structure's order.", "The structure's stability wasn't tested in HSE06.", "The values leave out spin–orbit coupling.", "The remaining notes are on the crystal's structure and ground state.", "r²SCAN can choose the wrong magnetic order, or give one to a crystal that really has none."], "caution": "Some of these results are doubtful; see the notes after them.", "structure": {"cell": {"a": 9.276, "b": 12.212, "c": 4.6, "beta": 96.28}, "sites": [["Au", "4e", 0, 0.2195, 0.25], ["P", "8f", 0.2243, 0.4258, 0.451], ["O", "8f", 0.1163, 0.0946, 0.4956], ["O", "8f", 0.1213, 0.3373, 0.515], ["O", "8f", 0.1838, 0.4658, 0.1233]], "relaxed_in": "r²SCAN", "starting_structure": "a calculated one from the Alexandria database"}, "values": {"electronic_permittivity": 2.83, "refractive_index": 1.68, "principal_refractive_indices": [1.529, 1.736, 1.769], "birefringence": 0.24, "reflectance_below_the_gap": 0.065, "electronic_polarisability_Å3_per_formula_unit": 11.7, "electronic_permittivity_tensor": [[2.83, 0, 0.38], [0, 3.01, 0], [0.38, 0, 2.64]], "born_charges_e": [{"site": "Au", "mean": 2.17, "tensor": [[2.05, 0, 1.31], [0, 2.78, 0], [1.13, 0, 1.7]]}, {"site": "P", "mean": 3.96, "tensor": [[4.04, 0.57, -0.26], [-0.6, 4.2, -0.87], [0.75, 0.73, 3.65]]}, {"site": "O1", "mean": -1.55, "tensor": [[-2.18, 0.42, -0.38], [1.0, -1.43, 0.45], [-0.75, 0.24, -1.05]]}, {"site": "O2", "mean": -1.58, "tensor": [[-1.76, -1.0, -0.12], [-0.86, -2.0, -0.02], [-0.51, -0.52, -0.96]]}, {"site": "O3", "mean": -1.92, "tensor": [[-1.12, -0.16, 0.1], [-0.17, -2.16, 1.27], [-0.05, 1.17, -2.48]]}]}, "ground_state": {"method": "r²SCAN", "program": "dft", "energy_above_hull_meV_per_atom": 40, "magnetic_order": "antiferromagnetic"}, "notes_on_the_results": {"notes": ["Where the gap without exact exchange is narrow or closed, as it is here, HSE06's electronic permittivity can be far off.", "The remaining notes are on the crystal's structure and ground state.", "Without a U, the gap in r²SCAN of a compound with moments on an open d shell can be several times too narrow."]}, "run_times": {"this_property": ["HSE06 single point (18 atoms, 36 k-points, spin-polarised): 61 s on 16 vCPUs (AMD EPYC).", "HSE06 DFPT permittivity and Born charges with their ground state (18 atoms, 36 k-points, further k-points of its own for the field's response, spin-polarised): 3.5 min on 32 vCPUs (AMD EPYC).", "Together these used 2.1 vCPU-hours."]}}